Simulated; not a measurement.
{"formula": "Cs2TlCa2F7", "space_group": "I4/mmm", "property": "refractive index and optical absorption", "method": {"name": "r²SCAN with spin–orbit coupling, by independent particles, with the shift that would give HSE06's gap without the coupling, and without excitons, local fields or phonons", "program": "dft", "known_error": "In our tests it missed 15 measured gaps of compounds of Tl, Pb or Bi by 0.4 eV on average, mostly too low, and eight refractive indices were 4% too high."}, "notes": ["Each transition is smeared by 0.1 eV, which limits how well an onset is placed.", "In our tests on five halides of Tl or Pb, HSE06's gap with the coupling was 0.4 to 1.0 eV narrower than the measured one.", "The remaining notes are on the crystal's structure and ground state.", "Without spin–orbit coupling, the gap in r²SCAN of a halide of Tl or Pb is typically about 10% too narrow.", "With spin–orbit coupling a gap in r²SCAN is usually too narrow, so it needn't be nearer the real one than the gap without."], "values": {"refractive_index_at_long_wavelengths": 1.58, "electronic_permittivity": 2.51, "refractive_index_at_589_nm": 1.6, "birefringence_at_long_wavelengths": 0.001, "birefringence_at_589_nm": 0.0, "abbe_number": 49, "onset_of_direct_absorption_at_1_per_μm_eV": 6.01, "onset_above_band_gap_eV": 0.0, "onset_of_direct_absorption_at_10_per_μm_eV": 6.08, "direct_absorption_at_589_nm_per_μm": 0, "efficiency_of_an_ideal_solar_cell_0.5_μm_thick_by_direct_absorption_percent": 0.0}, "structure": {"cell": {"a": 4.47, "c": 23.73}, "sites": [["Cs", "4e", 0, 0, 0.1863], ["Tl", "2a", 0, 0, 0], ["Ca", "4e", 0, 0, 0.4064], ["F", "2b", 0, 0, 0.5], ["F", "4e", 0, 0, 0.3115], ["F", "8g", 0, 0.5, 0.0922]], "relaxed_in": "r²SCAN", "starting_structure": "a calculated one from the Alexandria database"}, "ground_state": {"method": "r²SCAN", "program": "dft", "energy_above_hull_meV_per_atom": 36, "magnetic_order": "none"}, "notes_on_the_results": {"notes": ["Every transition is moved up by 0.80 eV, which without the coupling would make the least direct gap 6.40 eV, as in HSE06. The coupling narrows r²SCAN's least direct gap by 0.38 eV, to 5.22 eV, which the shift makes 6.01 eV. It narrows r²SCAN's band gap by 0.38 eV, and the same change turns the 6.40 eV in HSE06 into 6.01 eV.", "All polarisations reach 1 per μm together, at 6.01 eV.", "Up to 13 eV, the mean ε₂, smoothed by 0.1 eV, has 6 peaks, of which the lowest in energy and the most prominent are 1.9 at 6.8 eV, 1.9 at 7.9 eV, 2.0 at 8.6 eV and 2.0 at 11.4 eV.", "Without the coupling, by the same functional and shift, absorption would reach 1 per μm at 6.40 eV, which is at its band gap of 6.40 eV; the spread between polarisations would be 0.58 eV; the index at 589 nm would be 1.59; the Abbe number would be 52.6; a film's efficiency would be 0.0%."]}, "run_times": {"this_property": ["r²SCAN single point, 2 runs (12 atoms): 7 s (49 k-points) and 14 s (243 k-points) on 4 vCPUs (Intel Xeon).", "HSE06 single point with band energies (12 atoms, 25 k-points, bands at 4 k-points): 7 s on 16 vCPUs (AMD EPYC).", "r²SCAN+SOC single point with band energies (12 atoms, 49 k-points, with a search for the band edges over many further k-points): 27 s on 16 vCPUs (Intel Xeon).", "r²SCAN+SOC single point with independent-particle optics (12 atoms, 147 k-points, 9,408-point k-mesh for the optics, 220 bands): 18 min on 16 vCPUs (Intel Xeon).", "r²SCAN single point with independent-particle optics (12 atoms, 147 k-points, 9,408-point k-mesh for the optics, 110 bands): 76 s on 16 vCPUs (Intel Xeon).", "r²SCAN single point with independent-particle optics (12 atoms, 100 k-points, 50-point k-mesh for the optics, 110 bands, k·p interpolation between the k-points): 69 s on 4 vCPUs (Intel Xeon).", "Together these used 5.5 vCPU-hours."]}}